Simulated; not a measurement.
{"formula": "TiS2", "space_group": "P-3m1", "property": "relaxed structure and ground state", "method": {"name": "vdW-DF-cx", "program": "VASP 6.6.1", "in_general": "The crystal is relaxed with density functional theory in VASP, a plane-wave PAW code, using vdW-DF-cx, a nonlocal van der Waals functional, with spin. DFT starts from a learned potential's guess (PET-MAD or PET-OMat) where that lies near the starting structure, and from the starting structure too where the guess goes far. A few collinear magnetic orders are tried wherever a moment survives, and the relaxation keeps the starting symmetry unless such an order lowers it. All this is at 0 K, for perfectly ordered crystals, without zero-point energy, spin–orbit coupling or a Hubbard U. VASP gives the energies, forces and stresses, and our own optimiser moves the atoms and the cell, with the stress corrected for the finite cutoff."}, "values": {"volume_Å3_per_atom": 18.34, "density_g_per_cm3": 3.38, "formation_energy_eV_per_atom": -1.396, "band_gap_eV": 0.0, "magnetic_order": "none"}, "structure": {"cell": {"a": 3.366, "c": 5.606}, "sites": [["Ti", "1a", 0, 0, 0], ["S", "2d", "1/3", "2/3", 0.2546]], "relaxed_in": "vdW-DF-cx", "starting_structure": "a measured one from the Crystallography Open Database", "before_relaxation": {"space_group": "P-3m1", "cell": {"a": 3.412, "c": 5.695}, "sites": [["Ti", "1a", 0, 0, 0], ["S", "2d", "1/3", "2/3", 0.25]]}}, "measured": ["Measured at an unlisted temperature: a = 3.412 Å and c = 5.695 Å (Ehrlich, Zeitschrift für anorganische und allgemeine Chemie 260, 1, 1949; COD 1537865). The relaxed volume is 4.2% smaller. In the measured cell, the relaxed fractional coordinates put every atom within 0.03 Å of its measured place."], "notes_on_the_results": {"notes": ["Relaxed TiS₂: space group P-3m1, 3 atoms in the primitive cell, 18.34 Å³ per atom, 3.38 g/cm³", "Neighbours: Ti has 6 S at 2.41 Å [TiS₆ octahedron]. S has 3 Ti at 2.41 Å. The shortest Ti–Ti distance is 3.37 Å.", "The strongest bonds, judged by their lengths, form layers, and the shortest contact between those is S–S at 3.37 Å.", "Formation energy: −1.396 eV per atom, from ω-Ti (space group P6/mmm; vdW-DF-cx puts this form 14 meV per atom lower than hcp Ti) and orthorhombic S₈ (space group Fddd).", "Magnetism: no moments. No lower state came from starting with parallel spins.", "Band gap (vdW-DF-cx): none, as the valence and conduction bands overlap, by at least 0.29 eV. The density of states at the Fermi level, averaged over about 0.1 eV, is 0.17 per eV per atom."]}, "run_times": {"this_calculation": ["VASP, vdW-DF-cx single point, 3 runs (3 atoms, light settings): from 21 s (81 k-points, spin-polarised) to 30 s (450 k-points, spin-polarised) on 16 vCPUs (AMD EPYC), summing to 72 s.", "The learned potential PET-OMat, finite-difference Hessian to precondition DFT's relaxation, 3 runs (3 atoms): 8 s each on 4 vCPUs (Intel Xeon), summing to 24 s.", "VASP, vdW-DF-cx relaxation, 3 runs (3 atoms): from 52 s (450 k-points, 3 steps) to 2.3 min (2,430 k-points, 4 steps) on 16 vCPUs (AMD EPYC), summing to 5.1 min.", "VASP, vdW-DF-cx single point with band energies (3 atoms, 972 k-points, bands at 1,050 k-points): 75 s on 16 vCPUs (Intel Xeon).", "Together these used 2.0 vCPU-hours."]}}